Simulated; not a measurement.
{"formula": "La2Mg4NiPt", "space_group": "Amm2", "property": "relaxed structure and formation energy", "method": {"name": "r²SCAN", "program": "dft", "known_error": "On alloys and other crystals with few anions or none in our tests, it missed measured formation enthalpies by 0.05 eV per atom and volumes by 1.5% on average. Its competing phases and elements may have used any of our builds. Put on one zero, their energies agreed within 0.13 meV per atom in nine of ten, but about one magnetic run in fifty ended in another state."}, "notes": ["A learned potential took the relaxation's first steps, and DFT finished it. No distortion of lower symmetry was looked for, except any that an order of spins or orbitals brings, so the crystal may be unstable against one.", "The values with spin–orbit coupling rest on a further run, with no atom moved. All the others leave it out.", "The hull is built from a list of measured and predicted phases of these elements, in the same method. Most of those were relaxed by a learned potential and then loosely by DFT, which in a few left the potential's cell as it was.", "In our tests the cohesive energies of 22 transition metals missed by 0.4 eV per atom on average, and a compound carries its elements' errors in proportion.", "The states at the Fermi level are averaged over about 0.1 eV.", "A label such as La1 counts that element's sites, in the structure's order.", "Our list of phases has no other structure of this formula, so none was compared."], "values": {"formation_energy_eV_per_atom": -0.478, "energy_above_hull_meV_per_atom": 3, "cohesive_energy_eV_per_atom": 3.61, "band_gap_eV": 0.0, "states_at_fermi_level_per_eV_per_atom": 0.55, "unenhanced_sommerfeld_coefficient_mJ_per_K2_per_mol_of_atoms": 1.29, "density_g_per_cm3": 5.69, "volume_Å3_per_atom": 22.93, "magnetic_order": "none", "formation_energy_with_spin_orbit_eV_per_atom": -0.47, "band_gap_with_spin_orbit_eV": 0.0, "states_at_fermi_level_with_spin_orbit_per_eV_per_atom": 0.54, "dimensions_of_bonding": 3, "is_polar": true, "nearest_neighbours_Å": {"Mg–Ni": 2.75, "Mg–Pt": 2.8, "La–Ni": 2.85, "La–Pt": 2.94}, "neighbours": {"La1": "3 Ni (1 at 2.85 and 2 at 3.14 Å) and 10 Mg (2 at 3.36, 4 at 3.45 and 4 at 3.46 Å)", "La2": "3 Pt (1 at 2.94 and 2 at 3.08 Å) and 10 Mg (2 at 3.35, 4 at 3.48 and 4 at 3.52 Å)", "Mg1": "2 Ni at 2.75 Å, 1 Pt at 2.84 Å, 4 Mg (2 at 3.02, 1 at 3.17 and 1 at 3.36 Å) and 5 La (1 at 3.36, 2 at 3.46 and 2 at 3.48 Å)", "Mg2": "1 Ni at 2.79 Å, 2 Pt at 2.80 Å, 4 Mg (2 at 3.02, 1 at 3.30 and 1 at 3.36 Å) and 5 La (1 at 3.35, 2 at 3.45 and 2 at 3.52 Å)", "Ni": "6 Mg (4 at 2.75 and 2 at 2.79 Å) and 3 La (1 at 2.85 and 2 at 3.14 Å)", "Pt": "6 Mg (4 at 2.80 and 2 at 2.84 Å) and 3 La (1 at 2.94 and 2 at 3.08 Å)"}, "lowest_mixture_of_other_formulas": [{"formula": "LaMg2Ni", "space_group": "Cmcm", "share_of_atoms": 0.5, "formation_energy_eV_per_atom": -0.208, "structure_is_from": "the Materials Project"}, {"formula": "LaMg2Pt", "space_group": "Cmcm", "share_of_atoms": 0.5, "formation_energy_eV_per_atom": -0.753, "structure_is_by_analogy": true}], "energy_above_that_mixture_meV_per_atom": 3}, "structure": {"cell": {"a": 8.291, "b": 4.296, "c": 10.303}, "sites": [["La", "2a", 0, 0, 0], ["La", "2b", 0.5, 0, 0.1167], ["Mg", "4c", 0.1914, 0, 0.7128], ["Mg", "4c", 0.3009, 0, 0.3991], ["Ni", "2a", 0, 0, 0.277], ["Pt", "2b", 0.5, 0, 0.8314]], "relaxed_in": "r²SCAN", "before_relaxation": {"source": "a calculated one from the Open Quantum Materials Database", "space_group": "Amm2", "cell": {"a": 8.336, "b": 4.258, "c": 10.327}, "sites": [["La", "2a", 0, 0, 0], ["La", "2b", 0.5, 0, 0.1211], ["Mg", "4c", 0.1909, 0, 0.714], ["Mg", "4c", 0.3011, 0, 0.4049], ["Ni", "2a", 0, 0, 0.2855], ["Pt", "2b", 0.5, 0, 0.8337]]}}, "notes_on_the_results": {"notes": ["The formation energy is relative to double hcp La, hcp Mg, ferromagnetic fcc Ni and fcc Pt.", "The relaxed crystal is itself among the listed phases, one from OQMD.", "No lower state came from starting with parallel spins."]}, "run_times": {"relaxation_and_ground_state": ["The learned potential PET-OMat, first guess at the structure, which DFT may not use (8 atoms): 9 s on 4 vCPUs (Intel Xeon).", "r²SCAN single point (8 atoms, 72 k-points, spin-polarised): 21 s on 4 vCPUs (AMD EPYC).", "r²SCAN relaxation (8 atoms, 240 k-points, 5 steps): 15 s on 16 vCPUs (AMD EPYC).", "r²SCAN single point, 4 runs (8 atoms): from 17 s (240 k-points, light settings) to 33 s (240 k-points, spin-polarised, light settings) on 4 vCPUs (AMD EPYC), summing to 1.9 min.", "r²SCAN single point with band energies (8 atoms, 240 k-points, bands at 222 k-points): 17 s on 16 vCPUs (AMD EPYC).", "r²SCAN single point with density of states (8 atoms, 108 k-points, 864-point k-mesh for the density of states): 29 s on 4 vCPUs (AMD EPYC).", "r²SCAN+SOC single point with density of states (8 atoms, 108 k-points, 864-point k-mesh for the density of states): 42 s on 16 vCPUs (AMD EPYC).", "Together these used 31 vCPU-minutes."]}}